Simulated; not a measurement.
{"material": "amorphous SiO₂/largely crystalline HfO₂ with an oxide layer of 50% Bi and 50% Ge", "family": "dipole layers between amorphous silica and largely crystalline hafnia", "design": {"dopant": "Ge", "codopant": "Bi", "share": 50}, "added_cations_1e14_per_cm2": {"Bi": 3.63, "Ge": 3.63}, "method": "Learned potentials made this structure. NEP89 quenched the two films, and PET-MAD relaxed them, and then, with every mass set to 25 u, melted the middle of the stack at 5000 K, held it at 3200 K for 4.5 ps, cooled it to 1400 K in 9 ps and then to 100 K, and relaxed it. r²SCAN at 500 eV (PAW, Γ point, dipole correction) then relaxed it for up to 12 steps, towards 0.12 eV/Å. Atoms tagged 0 stayed where the potentials put them, and those tagged 2 moved as one body. The undoped stacks' and crystalline oxides' values were calculated beforehand in the DFT code, with the same PAW files. A threshold shift is the vacuum step of a blank, which is the same stack with a layer of HfO₂, less this stack's.", "check_against_measurements": "This method missed its check: for six elements, differences between mean shifts were 0.32 V off, where 0.25 was allowed and predicting no change gives 0.44. That supports a large change's direction, and not its size. The other quantities are unchecked. No measured shift was compared for Bi. No measured shift was compared for Ge.", "limits": "There is no silicon channel, gate metal or fixed charge, and the layer was put at the interface by hand. The potentials have no explicit long-range electrostatics. PET-MAD's energies favour large dipoles more than r²SCAN's do, so it probably exaggerates differences between layers. The slab's free faces can set its gap. The melt's height is fixed by an assumed volume for each oxide, which the added thickness mostly repeats.", "note": "This is one small glass. Its step scatters from glass to glass by 0.6 to 1.2 V, depending on the layer, so only the mean of many is a prediction. A state's shares are as the DFT code divides it among the atoms, and another division would give other shares.", "zero_of_the_shifts": "The blank only adds HfO₂ to HfO₂, which should shift nothing, yet its vacuum step lies 0.26 ± 0.05 V from that of the stack with no layer, for an unknown cause. So the zero of these shifts is unsure by about that much, and those from the blank were mostly more negative than the measured ones.", "threshold_shift_of_all_cells_V": {"mean": -0.493, "standard_error": 0.067, "cells": 128, "mean_from_the_stack_with_no_layer": -0.228}, "r2SCAN": {"vacuum_step_hafnia_less_silica_eV": 0.419, "slab_gap_eV": 2.809, "highest_filled_state_shares": {"Si": 0.01, "O": 0.84, "Hf": 0.02, "Bi": 0.12, "Ge": 0.0}, "lowest_empty_state_shares": {"Si": 0.05, "O": 0.45, "Hf": 0.0, "Bi": 0.5, "Ge": 0.0}, "threshold_shift_V": -1.66, "largest_force_left_eV_per_angstrom": 0.116, "dopants": {"Bi": {"effective_coordination_number": 3.27, "oxygen_bond_angstrom": 2.147, "share_of_its_oxygens_on_Si": 0.46, "share_of_its_oxygens_on_Hf": 0.54}, "Ge": {"effective_coordination_number": 4.21, "oxygen_bond_angstrom": 1.778, "share_of_its_oxygens_on_Si": 0.41, "share_of_its_oxygens_on_Hf": 0.59}}, "Si_O_Si_bridges": 41, "oxygens_on_one_Si": 14, "O_O_bonds": 0}, "structure_from_the_learned_potentials": {"cell_angstrom": [10.5, 10.5, 29.0], "elements": "Si Si O O O O Si Si O Si Si Si O O Si O O O O O Si Si Si O Si Si O O Si Si O Si O O O O O Si Si O O O O O O O O O O O Si O Si O O O Si O O O Si O O O O O O O O Si Si O O O O O Hf Hf Hf O O O Hf O O O O O Hf O Hf O Hf O O O O Hf O O Hf O Hf Hf Hf O O Hf Hf O Hf O O O O O Hf O O O O O Hf Hf Hf O Hf O Hf O O O O O O Hf O O O O O Hf O Hf O Bi Ge O Ge O O O O Bi Bi O O O Ge O Ge Bi O O O O", "tags": "1110111010001000001010101001111100010000111001100100101001011110011001011121111112121222212121211222122211121122221211122121211222111122222211211111111111111111111111", "positions_angstrom": [[1.556, 5.44, 14.993], [9.841, 0.043, 11.316], [1.724, 5.598, 9.271], [2.651, 1.291, 7.027], [2.457, 8.98, 13.176], [9.693, 8.948, 11.01], [2.224, 10.432, 12.488], [8.625, 1.405, 5.918], [8.316, 6.967, 12.15], [2.862, 2.906, 6.958], [1.826, 6.92, 8.31], [10.411, 3.842, 5.868], [4.229, 8.224, 10.415], [6.499, 3.457, 7.191], [7.624, 4.631, 7.235], [4.256, 3.054, 6.036], [7.015, 5.874, 6.411], [8.949, 10.359, 5.495], [6.958, 0.033, 14.042], [7.37, 8.236, 5.369], [9.214, 2.039, 9.049], [3.783, 0.12, 7.065], [3.98, 4.193, 9.721], [3.461, 9.398, 6.034], [8.9, 7.559, 10.776], [7.291, 8.768, 8.576], [8.755, 1.414, 7.561], [2.626, 2.286, 16.295], [7.314, 1.167, 12.965], [7.103, 3.997, 9.932], [2.346, 4.671, 13.745], [4.362, 6.732, 11.025], [2.096, 7.242, 5.164], [6.136, 8.044, 7.686], [7.091, 1.838, 5.432], [0.804, 4.648, 11.63], [9.135, 4.276, 6.781], [0.604, 6.722, 5.652], [6.324, 7.329, 6.222], [3.176, 3.6, 8.416], [0.131, 4.649, 15.179], [0.659, 0.257, 12.205], [7.764, 2.489, 9.754], [7.843, 4.937, 8.799], [9.776, 2.42, 5.286], [7.576, 7.898, 9.888], [1.804, 8.288, 9.231], [1.421, 3.504, 6.451], [3.222, 7.095, 7.487], [5.512, 3.512, 9.747], [3.409, 7.758, 6.009], [8.639, 8.682, 7.616], [7.098, 5.921, 12.389], [4.869, 7.239, 5.5], [2.798, 10.294, 10.912], [10.0, 7.893, 5.387], [8.78, 8.806, 5.968], [9.912, 0.848, 9.877], [7.026, 10.352, 8.823], [9.786, 6.411, 10.023], [2.352, 4.846, 12.134], [5.681, 6.586, 11.912], [3.247, 3.838, 11.136], [5.224, 0.85, 6.84], [3.758, 9.966, 8.526], [7.341, 4.656, 11.347], [4.42, 5.748, 9.708], [0.204, 5.249, 5.031], [0.657, 6.54, 7.269], [3.069, 9.164, 9.79], [5.748, 2.313, 6.319], [10.162, 3.416, 9.248], [0.49, 3.573, 17.952], [6.184, 2.302, 20.173], [7.889, 2.453, 23.964], [6.638, 0.205, 18.494], [7.505, 5.877, 18.593], [4.689, 4.127, 19.802], [4.774, 7.624, 19.916], [8.94, 6.159, 20.195], [3.655, 9.366, 19.922], [2.639, 5.958, 23.957], [10.097, 7.743, 19.725], [10.33, 2.456, 23.906], [3.024, 6.311, 11.843], [7.891, 5.952, 23.959], [2.632, 9.457, 23.961], [10.284, 7.709, 21.95], [9.035, 7.705, 23.536], [4.058, 7.368, 14.982], [6.448, 9.453, 22.436], [0.728, 2.51, 20.272], [9.036, 0.702, 23.538], [8.387, 3.479, 16.499], [7.561, 4.2, 22.147], [8.917, 9.574, 20.103], [8.531, 7.986, 18.335], [3.782, 0.704, 23.536], [5.034, 0.703, 21.952], [7.564, 0.701, 22.15], [2.292, 2.313, 18.228], [5.035, 7.702, 21.949], [3.782, 7.706, 23.533], [3.785, 4.205, 23.538], [10.274, 0.676, 19.827], [6.175, 7.83, 18.504], [1.086, 0.567, 18.271], [1.199, 5.958, 22.43], [5.315, 7.512, 16.533], [6.185, 5.934, 20.281], [6.449, 5.952, 22.435], [7.562, 7.704, 22.148], [5.034, 4.204, 21.953], [10.286, 0.704, 21.951], [0.982, 9.421, 20.24], [10.331, 5.957, 23.903], [2.305, 6.056, 18.364], [3.686, 0.548, 18.035], [3.672, 2.256, 19.892], [2.312, 7.708, 22.142], [2.314, 0.708, 22.145], [3.69, 7.574, 17.945], [6.448, 2.45, 22.436], [7.252, 2.429, 18.351], [1.196, 9.458, 22.431], [6.183, 9.337, 20.427], [4.874, 0.599, 19.753], [10.326, 9.458, 23.906], [1.199, 2.456, 22.433], [2.637, 2.457, 23.962], [8.256, 3.964, 19.256], [6.425, 1.798, 16.511], [8.941, 1.458, 18.662], [9.578, 5.648, 17.83], [5.073, 9.453, 23.904], [9.036, 4.202, 23.534], [5.079, 2.453, 23.91], [5.081, 5.957, 23.909], [7.884, 9.454, 23.969], [2.313, 4.206, 22.147], [0.988, 5.919, 20.084], [10.107, 4.38, 19.783], [10.285, 4.202, 21.948], [2.305, 9.437, 18.359], [3.078, 4.17, 18.504], [7.525, 0.038, 16.024], [9.914, 4.325, 16.728], [2.9, 1.042, 13.411], [7.437, 9.208, 19.113], [1.077, 7.782, 18.247], [6.081, 1.139, 11.883], [7.088, 5.491, 13.895], [5.892, 9.301, 16.175], [5.642, 1.008, 9.926], [6.635, 3.857, 15.194], [6.708, 6.125, 16.657], [2.264, 5.529, 16.429], [5.961, 4.178, 18.282], [0.244, 4.945, 10.004], [7.482, 2.601, 13.667], [2.546, 8.188, 14.74], [3.741, 0.789, 15.434], [3.647, 5.987, 19.995], [1.273, 6.997, 14.558], [8.63, 0.695, 12.124], [2.455, 9.448, 16.042]]}, "structure_after_r2SCAN": {"cell_angstrom": [10.5, 10.5, 29.0], "elements": "Si Si O O O O Si Si O Si Si Si O O Si O O O O O Si Si Si O Si Si O O Si Si O Si O O O O O Si Si O O O O O O O O O O O Si O Si O O O Si O O O Si O O O O O O O O Si Si O O O O O Hf Hf Hf O O O Hf O O O O O Hf O Hf O Hf O O O O Hf O O Hf O Hf Hf Hf O O Hf Hf O Hf O O O O O Hf O O O O O Hf Hf Hf O Hf O Hf O O O O O O Hf O O O O O Hf O Hf O Bi Ge O Ge O O O O Bi Bi O O O Ge O Ge Bi O O O O", "tags": "1110111010001000001010101001111100010000111001100100101001011110011001011121111112121222212121211222122211121122221211122121211222111122222211211111111111111111111111", "positions_angstrom": [[1.463, 5.041, 14.838], [9.814, -0.059, 11.25], [1.71, 5.599, 9.259], [2.651, 1.291, 7.027], [2.248, 8.714, 13.028], [9.728, 8.844, 10.939], [2.128, 10.24, 12.466], [8.625, 1.405, 5.918], [8.268, 6.921, 12.164], [2.862, 2.906, 6.958], [1.826, 6.92, 8.31], [10.411, 3.842, 5.868], [4.166, 8.172, 10.406], [6.499, 3.457, 7.191], [7.624, 4.631, 7.235], [4.256, 3.054, 6.036], [7.015, 5.874, 6.411], [8.949, 10.359, 5.495], [6.857, -0.223, 13.832], [7.37, 8.236, 5.369], [9.231, 2.004, 9.051], [3.783, 0.12, 7.065], [4.019, 4.169, 9.692], [3.461, 9.398, 6.034], [8.867, 7.49, 10.781], [7.291, 8.768, 8.576], [8.755, 1.414, 7.561], [2.613, 1.794, 16.15], [7.233, 0.976, 12.841], [7.126, 3.971, 9.92], [2.348, 4.352, 13.623], [4.334, 6.684, 11.022], [2.096, 7.242, 5.164], [6.136, 8.044, 7.686], [7.091, 1.838, 5.432], [0.82, 4.523, 11.553], [9.135, 4.276, 6.781], [0.604, 6.722, 5.652], [6.324, 7.329, 6.222], [3.176, 3.6, 8.416], [0.054, 4.217, 14.972], [0.576, 0.172, 12.209], [7.788, 2.467, 9.747], [7.843, 4.937, 8.799], [9.776, 2.42, 5.286], [7.565, 7.87, 9.871], [1.767, 8.3, 9.18], [1.421, 3.504, 6.451], [3.222, 7.095, 7.487], [5.544, 3.503, 9.699], [3.409, 7.758, 6.009], [8.639, 8.682, 7.616], [7.054, 5.853, 12.395], [4.869, 7.239, 5.5], [2.7, 10.233, 10.884], [10.0, 7.893, 5.387], [8.78, 8.806, 5.968], [9.94, 0.796, 9.838], [7.026, 10.352, 8.823], [9.743, 6.33, 10.035], [2.366, 4.695, 12.061], [5.667, 6.558, 11.882], [3.294, 3.735, 11.074], [5.224, 0.85, 6.84], [3.758, 9.966, 8.526], [7.345, 4.622, 11.33], [4.414, 5.728, 9.683], [0.204, 5.249, 5.031], [0.657, 6.54, 7.269], [3.039, 9.139, 9.771], [5.748, 2.313, 6.319], [10.173, 3.381, 9.183], [0.407, 3.004, 17.71], [6.109, 1.709, 19.937], [7.803, 1.848, 23.723], [6.564, -0.364, 18.228], [7.428, 5.291, 18.401], [4.598, 3.549, 19.579], [4.699, 7.062, 19.678], [8.857, 5.555, 19.994], [3.575, 8.79, 19.707], [2.554, 5.352, 23.717], [10.007, 7.14, 19.5], [10.245, 1.851, 23.666], [3.014, 6.182, 11.826], [7.805, 5.346, 23.718], [2.547, 8.852, 23.72], [10.199, 7.103, 21.709], [8.95, 7.1, 23.296], [3.929, 6.973, 14.744], [6.363, 8.848, 22.196], [0.655, 1.916, 20.02], [8.951, 0.097, 23.298], [8.293, 3.026, 16.288], [7.476, 3.594, 21.906], [8.829, 8.994, 19.841], [8.43, 7.363, 18.126], [3.697, 0.099, 23.296], [4.949, 0.098, 21.711], [7.478, 0.095, 21.91], [2.196, 1.754, 18.062], [4.95, 7.097, 21.709], [3.697, 7.101, 23.293], [3.7, 3.6, 23.298], [10.186, 0.084, 19.589], [6.07, 7.309, 18.232], [1.019, -0.004, 18.063], [1.114, 5.353, 22.19], [5.225, 6.986, 16.289], [6.107, 5.367, 20.029], [6.363, 5.347, 22.195], [7.477, 7.099, 21.908], [4.949, 3.598, 21.713], [10.201, 0.099, 21.71], [0.888, 8.828, 20.004], [10.246, 5.352, 23.663], [2.232, 5.5, 18.186], [3.628, -0.037, 17.815], [3.595, 1.67, 19.676], [2.227, 7.103, 21.902], [2.228, 0.102, 21.904], [3.612, 7.023, 17.718], [6.362, 1.845, 22.196], [7.174, 1.863, 18.14], [1.111, 8.852, 22.191], [6.112, 8.756, 20.179], [4.798, 0.012, 19.528], [10.241, 8.852, 23.665], [1.114, 1.851, 22.193], [2.552, 1.852, 23.722], [8.174, 3.39, 19.037], [6.345, 1.304, 16.287], [8.875, 0.897, 18.414], [9.527, 5.106, 17.643], [4.988, 8.848, 23.663], [8.95, 3.596, 23.293], [4.994, 1.848, 23.67], [4.996, 5.352, 23.669], [7.799, 8.848, 23.728], [2.228, 3.601, 21.906], [0.9, 5.325, 19.866], [10.028, 3.786, 19.568], [10.2, 3.597, 21.708], [2.216, 8.857, 18.146], [2.988, 3.61, 18.311], [7.469, -0.436, 15.793], [9.853, 3.81, 16.515], [2.905, 0.751, 13.396], [7.351, 8.63, 18.855], [0.996, 7.203, 18.036], [5.953, 1.049, 11.809], [6.963, 5.305, 13.855], [5.916, 8.714, 15.849], [5.604, 1.002, 9.86], [6.532, 3.553, 15.087], [6.564, 5.532, 16.47], [2.198, 5.045, 16.245], [5.872, 3.586, 18.057], [0.237, 4.901, 9.968], [7.482, 2.394, 13.517], [2.421, 7.807, 14.536], [3.765, 0.308, 15.37], [3.576, 5.426, 19.784], [1.155, 6.595, 14.397], [8.496, 0.503, 11.93], [2.349, 8.982, 15.881]]}, "run_times": ["melt and quench of 2 cells with the learned potential PET-MAD, 64 runs (166 atoms): 2,166 to 7,622 s each on 4 vCPUs (AMD EPYC, Intel Xeon).", "r²SCAN relaxation, 128 runs (166 atoms): 136 to 1,329 s each on 16 vCPUs (AMD EPYC, Intel Xeon).", "HSE06 single point, 4 runs (166 atoms): 404 to 640 s each on 16 vCPUs (AMD EPYC, Intel Xeon)."]}